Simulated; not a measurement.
{"series": "Capture at the levels of V_Al in wurtzite AlN", "what_changes": "the charge", "about": "These values are gathered from the members' own records, and the series may have further members that aren't given here. A pair of members is compared in the methods that have both. The methods disagree on it if two put it in opposite orders, each by more than any stated margin, and it's otherwise too close to tell if one is within that margin. Signs are counted likewise. A percentage is null where the mean size is within the margin. Agreement between methods doesn't show that they're right.", "quantities": [{"quantity": "the level above the valence band, in eV", "methods_and_checks": ["DFT, in supercells of 120 to 224 sites, with the screened hybrid HSE06, r²SCAN with 1/ε∞ of exact exchange (DD-r²SCAN), the middle-range hybrid HISS and plain r²SCAN. Each has its own band edges and its own curves, along the line between the two charges' minima. A small v is a vacancy. HSE06's levels passed their lab check, missing 55 measured ones, mostly in Si, Ge and GaN, by 0.13 eV on average (10% of the gap), while HISS's and r²SCAN's failed it. HSE06's differences within a host missed by 0.14 eV, nearly their own mean size, its only three in oxides were about 0.4 eV too shallow, and no gate oxide or silicon nitride was checked."], "members": [{"member": "(+2/+1)", "HSE06": 1.34, "DD-r²SCAN": 1.64, "HISS": 1.36, "r²SCAN": 1.17}, {"member": "(+1/0)", "HSE06": 2.3, "DD-r²SCAN": 2.55, "HISS": 2.4}, {"member": "(0/-1)", "HSE06": 4.67, "DD-r²SCAN": 5.09, "HISS": 5.02, "r²SCAN": 4.19}]}, {"quantity": "the mean of the two charges' relaxation energies, in eV", "methods_and_checks": ["DFT, in supercells of 120 to 224 sites, with the screened hybrid HSE06, r²SCAN with 1/ε∞ of exact exchange (DD-r²SCAN), the middle-range hybrid HISS and plain r²SCAN. Each has its own band edges and its own curves, along the line between the two charges' minima. A small v is a vacancy. These missed their lab check: 20 in HSE06, mostly in GaN, were too large by 0.17 eV on average (53% of their mean), as an offset and not a factor, though changes within a host were good to 28%."], "members": [{"member": "(+2/+1)", "HSE06": 0.79, "DD-r²SCAN": 0.83, "HISS": 0.88, "r²SCAN": 0.72}, {"member": "(+1/0)", "HSE06": 0.82, "DD-r²SCAN": 0.87, "r²SCAN": 0.75}, {"member": "(0/-1)", "HSE06": 0.78, "DD-r²SCAN": 0.85, "HISS": 0.89, "r²SCAN": 0.72}]}, {"quantity": "the classical barrier to capturing an electron, in eV, where the level is in the gap and the curves give one under 2.5", "methods_and_checks": ["DFT, in supercells of 120 to 224 sites, with the screened hybrid HSE06, r²SCAN with 1/ε∞ of exact exchange (DD-r²SCAN), the middle-range hybrid HISS and plain r²SCAN. Each has its own band edges and its own curves, along the line between the two charges' minima. A small v is a vacancy. These missed their lab check: half of 16 in HSE06 were 0.12 to 2.3 eV where the measured activation energy is under 0.09, so a high one doesn't show that the real capture is slow."], "members": [{"member": "(+2/+1)", "note": "HSE06's is over 2.5."}, {"member": "(+1/0)"}, {"member": "(0/-1)", "note": "HSE06's and HISS's rest on an extended curve.", "HSE06": 0.01, "r²SCAN": 0.0}]}, {"quantity": "the classical barrier to capturing a hole, in eV, where the level is in the gap and the curves give one under 2.5", "methods_and_checks": ["DFT, in supercells of 120 to 224 sites, with the screened hybrid HSE06, r²SCAN with 1/ε∞ of exact exchange (DD-r²SCAN), the middle-range hybrid HISS and plain r²SCAN. Each has its own band edges and its own curves, along the line between the two charges' minima. A small v is a vacancy. These missed their lab check: half of 16 in HSE06 were 0.12 to 2.3 eV where the measured activation energy is under 0.09, so a high one doesn't show that the real capture is slow."], "members": [{"member": "(+2/+1)", "HISS": 0.07, "r²SCAN": 0.08}, {"member": "(+1/0)"}, {"member": "(0/-1)", "note": "HSE06's is over 2.5."}]}]}